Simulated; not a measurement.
{"fragment": "SiCl3", "formula": "SiCl3", "face": "CoSi(100)", "about": "Part of a network of reactions for the thermal atomic layer deposition of CoSi on itself. The slab was cut from the crystal at rev-vdW-DF2's lattice (a = 4.419 Å), and is 7.5 Å thick, with its lowest 50% of atoms held and Co and Si outermost. In rev-vdW-DF2 it had the lowest surface energy, by only 1 to 3%, of 29 endings of 6 low-index faces that aren't polar, each in its smallest cell, at chemical potentials midway between those of the film's equilibria with its two neighbouring solids. In rev-vdW-DF2's tests of this slab with Cl, CO and an adatom, a finer k-mesh than the energies' moved an energy of adsorption by up to 0.008 eV (0.5%), a wider cell (where the site was the same) by 0.005 eV (0.3%), and more held layers by 0.01 eV (0.7%), where the percentages are of those energies' mean size. The clean slab has no moment in rev-vdW-DF2, but r²SCAN+rVV10 has a magnetic state that is 20 meV an atom lower, which isn't used.", "method": "Plane-wave PAW DFT. rev-vdW-DF2 made the structures and vibrations, from starts that learned potentials proposed, and r²SCAN+rVV10, optB88-vdW and RPBE are single points on those structures. optB88-vdW is close kin to rev-vdW-DF2, so their agreement shows little, and RPBE has no dispersion, so it binds large fragments too weakly. A star marks what is adsorbed. Each fragment is alone in its cell on a clean face, where a film that grows is crowded and rough. Energies are electronic, with no zero-point energy unless they say so. The slab is Co48Si48, with its lowest 48 atoms held, in a cell of 1.17 nm² by 25 Å, with a dipole correction. Its k-mesh is 2×2 shifted for structures and 3×3 for energies, which are extrapolated from a Gaussian smearing of 0.2 eV. Each energy had a search for lower electronic states. rev-vdW-DF2's also tested for a magnet, and the other methods have spin only where it found one. Free molecules and solids were relaxed in rev-vdW-DF2 too, in cells and meshes of their own, and each method has one cutoff for them and the slab. Atoms count as bonded within 1.22 times the sum of their covalent radii plus 0.1 Å, and hollows of different stacking aren't told apart. Wavenumbers are with the slab held still, so by the reduced mass the stretch of a bond to one of its atoms is too low, by up to about half where that atom is much the lighter.", "search": "The learned potential PET-MAD relaxed 112 starts, which were made by docking it at random sites. It then tried 64 changes to the lowest. Another learned potential relaxed 144 more starts. DFT relaxed 5 of the proposed structures.", "known_errors": ["Against 9 binding energies of H, O and small molecules on Ru, Rh and Ir, derived from measurements, the mean absolute error was 0.33 eV (29% of the mean size) in rev-vdW-DF2, 0.49 (43%) in r²SCAN+rVV10, 0.33 (29%) in optB88-vdW and 0.29 (25%) in RPBE. In rev-vdW-DF2, all of them were too strong. RPBE's error is mostly that of NH₃ and two alkanes, which it binds too weakly or not at all. In rev-vdW-DF2, 7 differences between them of over 0.2 eV (0.61 on average) were 25% off, and 100% had the right sign. So rev-vdW-DF2 missed our pass mark (0.2 eV and 25%, with differences under 50% off and 85% right in sign). Trends between faces are barely tested. No measured case had a halogen, a precursor or a large ligand, or was on Mo or a compound.", "A random 75 early fragments were searched again, about three times as hard and from another seed. In rev-vdW-DF2 that found a state over 0.1 eV lower (3% of a mean formation energy) in 6 of them, by at most 0.8 eV. The larger ones among them had had about 50 to 65 starts on PET-MAD, where later ones have 112."], "first_starts_that_became_something_else_on_PET-MAD": {"SiCl2* + Cl*": 5}, "formation_energy_eV": {"reaction": "3 HCl(g) + SiH4(g) → SiCl3* + 3.5 H2(g)", "rev-vdW-DF2": -3.85, "r²SCAN+rVV10": -4.0, "optB88-vdW": -3.94, "RPBE": -2.67, "range": "1.33 eV, 37% of their mean size (0.15 eV without RPBE)", "signs": "agree"}, "in_rev-vdW-DF2": {"bonded": "Cl to 1 Co; Si to 1 Co", "bonds_to_the_slab_Å": {"Cl1–Co(s)": [2.38], "Si2–Co(s)": [2.22]}, "own_bonds_Å": {"Cl1–Si2": 2.28, "Si2–Cl3": 2.09, "Si2–Cl4": 2.11}, "bader_charge_e": -0.27, "bader_charges_e": {"Cl1": -0.64, "Si2": 1.82, "Cl3": -0.72, "Cl4": -0.72}, "work_function_eV": {"clean": 4.79, "with_it": 5.37}, "d_band_centre_of_the_bonded_atoms_when_clean_eV": -1.05, "largest_move_of_a_slab_atom_Å": 0.21, "wavenumbers_cm-1": "19 58 61 103 115 162 169 188 244 304 467 505", "poses_and_their_eV_above_it_on_the_structures_mesh": [["Cl to 1 Co; Si to 1 Co", 0.0], ["Cl to 1 Si; Si to 1 Co", 0.05], ["Si to 1 Co; Cl to 1 Si", 0.05], ["Cl to 1 Co (×2); Si to 2 Co and 2 Si", 0.28], ["Cl to 1 Co (×2); Si to 2 Co and 3 Si", 0.32]], "structure_Å": "Cl1 0.00 0.00 2.19; Si2 1.52 1.69 2.09; Cl3 2.86 0.97 3.52; Cl4 0.38 3.11 3.16; Co(s) -0.78 -0.69 0.05; Co(s) 2.21 2.27 0.06"}, "run_times": ["a search for a fragment's poses with the learned potential PET-MAD (100 atoms): 547 s on 16 vCPUs (AMD EPYC).", "relaxations with a learned potential, and not DFT (100 atoms): 18 s on one shared H100.", "rev-vdW-DF2 relaxation of a slab, 6 runs (96 to 100 atoms): 26 to 220 s each on 16 vCPUs (AMD EPYC).", "rev-vdW-DF2 single point on a slab, with a search for lower electronic states, 4 runs (96 to 100 atoms): 18 to 1,020 s each on 16 vCPUs (AMD EPYC).", "r²SCAN+rVV10 single point on a slab, with a search for lower electronic states, 2 runs (96 to 100 atoms): 173 to 248 s each on 16 vCPUs (AMD EPYC).", "optB88-vdW single point on a slab, with a search for lower electronic states, 2 runs (96 to 100 atoms): 42 to 75 s each on 16 vCPUs (AMD EPYC).", "RPBE single point on a slab, with a search for lower electronic states, 2 runs (96 to 100 atoms): 36 to 88 s each on 16 vCPUs (AMD EPYC).", "rev-vdW-DF2 force constants of an adsorbate by finite differences in the DFT code (100 atoms): 500 s on 16 vCPUs (AMD EPYC)."]}